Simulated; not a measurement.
{"formula": "SrNi2As2", "space_group": "I4/mmm", "property": "surface energy and work function", "of": {"face": "(1 0 1)", "termination": "As, with Ni at 0.40 Å beneath it as cut"}, "method": {"name": "r²SCAN on a slab", "program": "dft", "known_error": "In our r²SCAN tests, work functions were 0.2 eV too low on average and up to 0.7 (37 faces of 16 crystals), and five elements' mean surface energies within 21% of measurement; compounds' are untested."}, "notes": ["The slab has no spin, so any moment that Ni would take up at the face is left out.", "The surface stress is rough: in our test on one face of a metal, it went from 0.8 to 1.9 N/m with the mesh and the thickness.", "The cut breaks 16.8 Sr–As (3.30 Å), 8.4 Ni–As (2.34 Å) and 8.4 Ni–Ni (2.89 Å) bonds per nm², for the two new faces together.", "The slab is bare and stoichiometric. A learned potential (PET-OMat) chose its cut and starting positions, from which r²SCAN relaxed it. A reconstruction may have been missed, and no other thickness was tried."], "structure": {"cell": {"a": 4.082, "c": 10.959}, "sites": [["Sr", "2a", 0, 0, 0], ["Ni", "4d", 0, 0.5, 0.25], ["As", "4e", 0, 0, 0.3543]], "relaxed_in": "r²SCAN", "starting_structure": "a calculated one from the Materials Project", "slab": {"atoms": 20, "thickness_A": 15.3, "surface_cell": {"a": 4.08, "b": 6.19, "gamma": 109.2}}}, "values": {"surface_energy_J_per_m2": 0.8, "work_function_eV": 4.4, "tensile_surface_stress_averaged_over_directions_N_per_m": 1.5, "outer_atoms_move_out_from_slab_middle_A": {"As": 0.06}}, "ground_state": {"method": "r²SCAN", "program": "dft", "energy_above_hull_meV_per_atom": 0, "magnetic_order": "none"}, "run_times": {"this_property": ["The learned potential PET-OMat, first guess at the structure, which DFT may not use (5 atoms): 8 s on 4 vCPUs (Intel Xeon).", "The learned potential PET-OMat, screening and relaxations of candidate slabs, 3 runs (at most 112 atoms): from 39 s (1 face) to 2.0 min (12 faces) on 16 vCPUs, summing to 3.4 min.", "r²SCAN relaxation in a fixed cell, 4 runs (cell with vacuum): from 33 s (20 atoms, 81 k-points, 5 steps) to 79 s (30 atoms, 45 k-points, 5 steps) on 16 vCPUs (AMD EPYC), summing to 3.9 min.", "r²SCAN single point, 5 runs: from 30 s (10 atoms, 1,176 k-points) to 99 s (30 atoms, 98 k-points, cell with vacuum) on 16 vCPUs (AMD EPYC), summing to 5.2 min.", "r²SCAN single point, 2 runs (5 atoms): 59 s (3,332 k-points) and 78 s (2,352 k-points) on 4 vCPUs (AMD EPYC).", "Together these used 3.5 vCPU-hours.", "These runs were for 4 cuts of its faces together."]}}